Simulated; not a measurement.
{"formula": "La3AlVS7", "space_group": "P6_3", "property": "Raman spectrum", "method": {"name": "harmonic modes at Γ, from force constants by displacements in r²SCAN, and Born charges and Raman tensors by perturbation theory in PBEsol, with Placzek's formula for a powder's areas at 532 nm and 300 K, off resonance", "program": "The DFT code, with our own scripts for the modes, their symmetries and their areas", "known_error": "In our tests on 11 magnets with a gap, ten of them with a U, half of 62 measured Raman lines were met within 1.2%, and nine in ten within 3.8%."}, "notes": ["Strongest means of largest area. Widths aren't calculated, and a narrow line may stand taller.", "At third order the DFT code takes a magnet only in a GGA without a U, whose gap is usually far too narrow, and the response may then be several times too large. So the lines' areas, the permittivity and any longitudinal frequency are unsettled, and nothing that rests on them counts as a value.", "Only a few kinds of bond are examined in naming a mode's motion, so it may also stretch others.", "Scattering by magnons is left out.", "The remaining notes are on the crystal's structure and ground state.", "r²SCAN can choose the wrong magnetic order, or give one to a crystal that really has none."], "caution": "Some of these results are doubtful; see the notes after them.", "structure": {"cell": {"a": 10.173, "c": 6.148}, "sites": [["La", "6c", 0.144, 0.3753, 0], ["Al", "2b", "1/3", "2/3", 0.4225], ["V", "2a", 0, 0, 0.3128], ["S", "2b", "1/3", "2/3", 0.7837], ["S", "6c", 0.0894, 0.2274, 0.5653], ["S", "6c", 0.1008, 0.5798, 0.2787]], "relaxed_in": "r²SCAN", "starting_structure": "a calculated one from the Materials Project"}, "values": {"lines_allowed_by_symmetry": 34, "strongest_line_cm-1": null, "strongest_line_percent_of_area": null, "strongest_line_efficiency_1e-9_per_cm_per_sr": null, "total_efficiency_1e-9_per_cm_per_sr": null, "lines": [{"frequency_cm-1": 52, "symmetry": "A", "area_percent_of_strongest": null, "kinetic_energy_and_motion": "La 84%"}, {"frequency_cm-1": 76, "symmetry": "E2", "area_percent_of_strongest": null, "kinetic_energy_and_motion": "La 88%"}, {"frequency_cm-1": 76, "symmetry": "E1", "area_percent_of_strongest": null, "kinetic_energy_and_motion": "La 90%"}, {"frequency_cm-1": 88, "symmetry": "E2", "area_percent_of_strongest": null, "kinetic_energy_and_motion": "La 83%"}, {"frequency_cm-1": 91, "symmetry": "A", "area_percent_of_strongest": null, "kinetic_energy_and_motion": "S 47%, V 34%, La 18%"}, {"frequency_cm-1": 104, "symmetry": "E1", "area_percent_of_strongest": null, "kinetic_energy_and_motion": "La 81%"}, {"frequency_cm-1": 110, "symmetry": "E2", "area_percent_of_strongest": null, "kinetic_energy_and_motion": "La 84%"}, {"frequency_cm-1": 127, "symmetry": "E1", "area_percent_of_strongest": null, "kinetic_energy_and_motion": "S 48%, V 32%"}, {"frequency_cm-1": 146, "symmetry": "E1", "area_percent_of_strongest": null, "kinetic_energy_and_motion": "S 43%, La 39%, Al 17%"}, {"frequency_cm-1": 147, "symmetry": "E2", "area_percent_of_strongest": null, "kinetic_energy_and_motion": "S 57%, Al 27%, La 16%; shifts AlS₄ groups"}, {"frequency_cm-1": 155, "symmetry": "A", "area_percent_of_strongest": null, "kinetic_energy_and_motion": "S 64%, La 28%; shifts AlS₄ groups"}, {"frequency_cm-1": 171, "symmetry": "A", "area_percent_of_strongest": null, "kinetic_energy_and_motion": "La 89%"}, {"frequency_cm-1": 173, "symmetry": "E2", "area_percent_of_strongest": null, "kinetic_energy_and_motion": "S 53%, V 44%"}, {"frequency_cm-1": 188, "symmetry": "E2", "area_percent_of_strongest": null, "kinetic_energy_and_motion": "S 80%; turns AlS₄ groups"}, {"frequency_cm-1": 193, "symmetry": "A", "area_percent_of_strongest": null, "kinetic_energy_and_motion": "S 86%; turns AlS₄ groups"}, {"frequency_cm-1": 197, "symmetry": "E1", "area_percent_of_strongest": null, "kinetic_energy_and_motion": "S 91%"}, {"frequency_cm-1": 208, "symmetry": "E1", "area_percent_of_strongest": null, "kinetic_energy_and_motion": "S 96%"}, {"frequency_cm-1": 213, "symmetry": "A", "area_percent_of_strongest": null, "kinetic_energy_and_motion": "S 88%"}, {"frequency_cm-1": 216, "symmetry": "E2", "area_percent_of_strongest": null, "kinetic_energy_and_motion": "S 94%; bends AlS₄ groups"}, {"frequency_cm-1": 221, "symmetry": "E1", "area_percent_of_strongest": null, "kinetic_energy_and_motion": "S 92%; bends AlS₄ groups"}, {"frequency_cm-1": 226, "symmetry": "E2", "area_percent_of_strongest": null, "kinetic_energy_and_motion": "S 86%"}, {"frequency_cm-1": 243, "symmetry": "E2", "area_percent_of_strongest": null, "kinetic_energy_and_motion": "S 78%, V 17%"}, {"frequency_cm-1": 247, "symmetry": "E1", "area_percent_of_strongest": null, "kinetic_energy_and_motion": "S 82%"}, {"frequency_cm-1": 252, "symmetry": "A", "area_percent_of_strongest": null, "kinetic_energy_and_motion": "S 51%, V 46%; stretches V–S"}, {"frequency_cm-1": 259, "symmetry": "E2", "area_percent_of_strongest": null, "kinetic_energy_and_motion": "S 81%, V 16%; stretches V–S"}, {"frequency_cm-1": 261, "symmetry": "A", "area_percent_of_strongest": null, "kinetic_energy_and_motion": "S 79%; bends AlS₄ groups"}, {"frequency_cm-1": 264, "symmetry": "E1", "area_percent_of_strongest": null, "kinetic_energy_and_motion": "S 85%; stretches V–S"}, {"frequency_cm-1": 276, "symmetry": "E2", "area_percent_of_strongest": null, "kinetic_energy_and_motion": "S 95%"}, {"frequency_cm-1": 281, "symmetry": "A", "area_percent_of_strongest": null, "kinetic_energy_and_motion": "S 94%; stretches V–S"}, {"frequency_cm-1": 300, "symmetry": "E1", "area_percent_of_strongest": null, "kinetic_energy_and_motion": "S 72%, V 25%; stretches V–S"}, {"frequency_cm-1": 352, "symmetry": "A", "area_percent_of_strongest": null, "kinetic_energy_and_motion": "S 99%; stretches Al–S symmetrically"}, {"frequency_cm-1": 425, "symmetry": "E1", "area_percent_of_strongest": null, "kinetic_energy_and_motion": "Al 59%, S 40%; stretches Al–S antisymmetrically"}, {"frequency_cm-1": 441, "symmetry": "E2", "area_percent_of_strongest": null, "kinetic_energy_and_motion": "Al 59%, S 40%; stretches Al–S antisymmetrically"}, {"frequency_cm-1": 469, "symmetry": "A", "area_percent_of_strongest": null, "kinetic_energy_and_motion": "Al 62%, S 38%; stretches Al–S antisymmetrically"}], "optical_modes_by_where_symmetry_allows_them": {"Raman": "12E2", "Raman and infrared": "11A + 11E1", "neither Raman nor infrared": "12B"}, "mean_electronic_permittivity_in_PBEsol": null}, "ground_state": {"method": "r²SCAN", "program": "dft", "energy_above_hull_meV_per_atom": 0, "magnetic_order": "antiferromagnetic"}, "notes_on_the_results": {"notes": ["By the unsettled areas, the line of largest area, at 281 cm⁻¹ and of symmetry A, has an efficiency of 1364 × 10⁻⁹ per cm and steradian, and 26% of the area of all the transverse lines. Together, they have 5249 × 10⁻⁹ per cm and steradian.", "In the vibration at 281 cm⁻¹, with the largest move of an atom taken as 0.1 Å, the first-order changes of length include +0.05 to +0.10 Å for V–S (2.53 to 2.55 Å long) and −0.07 to +0.03 Å for La–S (2.89 to 3.06 Å long, and changing most at 2.98).", "For the three strongest lines by the unsettled areas, the sites with at least 15% of the kinetic energy are: S2 (86%) in the A line at 281 cm⁻¹; S2 (42%), V (34%) and La (18%) in the A line at 91 cm⁻¹; S2 (59%) and S3 (24%) in the E1 line at 264 cm⁻¹. An element's sites are numbered in the structure's order.", "With a least direct gap of only 0.78 eV in PBEsol, the Raman strengths are rough, and in our test a gap of 1.2 eV gave ZnO the wrong strongest line. They grow fast as a gap narrows, so any error in the gap shows in them, and a laser of 2.33 eV that is near the real gap, or above it, gives other strengths, by resonance.", "Polar modes are given at their transverse frequencies, with only the Raman area that is scattered within about 15 cm⁻¹ of those. Their longitudinal and oblique waves scatter at other frequencies, up to 483 cm⁻¹, and are left out of the lines, the total and the shares.", "A separate calculation of its harmonic spectrum, by frozen waves, found no imaginary mode at its own wavevectors.", "The remaining notes are on the crystal's structure and ground state.", "Without a U, the gap in r²SCAN of a compound with moments on an open d shell can be several times too narrow."]}, "run_times": {"this_property": ["r²SCAN finite-difference Γ-point phonons with their ground state (24 atoms, 45 k-points, spin-polarised): 27 min on 16 vCPUs (AMD EPYC).", "PBEsol single point, 3 runs (24 atoms, spin-polarised): from 50 s (36 k-points) to 2.1 min (45 k-points) on 4 vCPUs (Intel Xeon), summing to 3.8 min.", "PBEsol single point (24 atoms, 96 k-points, spin-polarised): 14 s on 16 vCPUs (AMD EPYC).", "PBEsol DFPT Raman tensors and χ⁽²⁾ with their ground state (24 atoms, 36 k-points, 4×4×4 k-mesh for the field's response in a reduced basis, spin-polarised): 37 min on 16 vCPUs (AMD EPYC).", "PBEsol DFPT Raman tensors and χ⁽²⁾ with their ground state (24 atoms, 45 k-points, 288-point k-mesh for the field's response in a reduced basis, spin-polarised): 2.1 h on 32 vCPUs (Intel Xeon).", "PBEsol DFPT permittivity and Born charges with their ground state (24 atoms, 45 k-points, further k-points of its own for the field's response, spin-polarised): 2.2 min on 16 vCPUs (AMD EPYC).", "PBEsol single point with band energies, 3 runs (24 atoms, 96 k-points, spin-polarised): from 28 s (bands at 9 k-points) to 1.8 min (bands at 78 k-points) on 16 vCPUs, summing to 3.0 min.", "Together these used 86 vCPU-hours."]}}